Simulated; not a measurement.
{"material": "A free film of polar orthorhombic (Pca2₁) ZrO2 with (111) faces, 10 layers of cations thick, at its crystal's own lattice, with 1 × (F⁻ added on the polarisation's positive face and O replaced by F on its negative one) in the cell", "series": ["A free film of polar orthorhombic (Pca2₁) ZrO2 with (111) faces, at its crystal's own lattice, with 1 × (F⁻ added on the polarisation's positive face and O replaced by F on its negative one) in the cell. What changes is the thickness.", "A free film of polar orthorhombic (Pca2₁) ZrO2 with (111) faces, 10 layers of cations thick, at its crystal's own lattice. What changes is what cancels the polarisation's bound charge.", "A free film of a compound in the phase polar orthorhombic (Pca2₁) with (111) faces, 10 layers of cations thick, at its crystal's own lattice, with 1 × (F⁻ added on the polarisation's positive face and O replaced by F on its negative one) in the cell. What changes is the compound."], "method": "Plane-wave PAW DFT in VASP 6.6.1, with static nuclei and a 600 eV cutoff, on a neutral periodic film of Zr40O79F2 with 14 Å of vacuum and a dipole correction. It was cut from the crystal's r²SCAN+rVV10 structure (indexed on a cell of 5.273, 5.062 and 5.085 Å at 90.0°, 90.0° and 90.0°), with a face of 7.175 × 7.310 Å at 60.8°. Energies are on a 1×2 k-mesh that is shifted off Γ. Levels are on a 2×2 one with Γ, which can miss a band's edge, and so are HSE06's energies, as differences from r²SCAN+rVV10's. One-shot HSE06 is HSE06's energy and levels on r²SCAN+rVV10's orbitals, without self-consistency. There is no vibrational energy, substrate or electrode. The learned potential PET-MAD, with an electrostatic term of ours, relaxed 768 arrangements of a face on 1 cut of the crystal, with the inside held, and then 40 whole films. It also relaxed 1 start made from the forms that like films take at another thickness or strain, in a smaller cell or in a like compound. With steps from PET-MAD, r²SCAN+rVV10 relaxed 5 structures, and this is the lowest that keeps the phase. The others ended +0.00, +0.00, +0.00 and +0.20 eV from it. No larger cell was searched, and no other phase unless this film or a like one fell into it. Every atom was free, with no symmetry. The other functionals' values are single points on that structure and on its crystal's. By our own marks, a film keeps its phase if at most a twentieth of its middle layers' bonds break, as few are new, and as vectors they lie within 0.35 Å of the crystal's on average. A bond that moves by over 1.2 Å counts as broken.", "known_errors": ["We have no measured energy for this sort of ending.", "The crystals' ionisation energies in HSE06, one-shot or self-consistent, against 9 from photoemission on oxides and GaN: 7% off on average (our mark is 10%), and 3 are too large in size; the changes between them are 71% off (mark 50%), and 24 of 27 go the right way. This missed our marks.", "A search with twice the effort, from another seed, found a lower form, by over 0.02 J/m², in 3 of 34 films with an ending or moved ions that keep their phase. The largest gain was 0.09 J/m², or 8% of their mean surface energy.", "The records give the forms so found, but a film with no such start may have missed as much.", "In PBEsol, Quantum ESPRESSO's energies for each area differ from VASP's by 1.1% on average, in 82 of our bare films.", "On average over the 319 of our bare ZrO2 films that had both, one-shot HSE06 differs from self-consistent HSE06 by 0.2% in the energy for each area, +0.05 eV (+0.6%) in the ionisation energy and +0.12 eV (+2.4%) in the gap."], "doubts": ["Some of these results are doubtful; see the notes after them."], "thickness_at_the_crystal's_density_nm": 2.97, "r²SCAN+rVV10_phase": "Of the 137 bonds that its middle has as cut, it has broken 0, and it has made 0 new. As vectors they lie 0.01 Å from the crystal's. The coordination there is 6.8. So it keeps its phase.", "energies": {"about": "The film's energy over that of its crystal and the gases, for the area of its two faces, so it's their mean. The cell takes up 2 HF and gives off 1 H2O, as free molecules at 0 K.", "surface_energy_J_per_m2": {"r²SCAN+rVV10": 0.997, "r²SCAN": 0.781, "PBEsol": 0.774, "LDA": 0.953, "one-shot HSE06": 0.736, "spread_as_percent_of_the_main_value": 26}, "the_compound's_usual_phase": "monoclinic (P2₁/c)", "the_film's_energy_over_that_phase's_crystal_and_the_gases_meV_per_cation": {"r²SCAN+rVV10": 177.1, "r²SCAN": 161.5, "PBEsol": 162.8, "LDA": 176.2, "one-shot HSE06": 167.5}, "its_own_crystal's_part_of_that_meV_per_cation": {"r²SCAN+rVV10": 34.8, "r²SCAN": 50.0, "PBEsol": 52.3, "LDA": 40.1, "one-shot HSE06": 62.4}, "energy_of_the_change_from_the_bare_film_eV": {"for": "each pair of charges", "r²SCAN+rVV10": -4.264, "r²SCAN": -4.039, "PBEsol": -3.79, "LDA": -4.224, "one-shot HSE06": -3.635, "methods_agree_on_the_sign": "yes"}}, "r²SCAN+rVV10_stress": {"about": "The film's stress beyond its crystal's, as the mean of its two faces. It's positive where a face would shrink, and x is along the cell's first axis.", "surface_stress_N_per_m": {"xx": 4.94, "yy": 3.01, "xy": 0.23}}, "r²SCAN+rVV10_polarisation": {"the_crystal's_bound_charge_by_formal_charges": "0.91 e on each face of the cell (32 μC/cm²), positive on the bottom", "opposite_charge_of_the_moved_ions_e": 1, "cations'_mean_shift_against_the_anions_along_x_y_and_the_normal_A": {"in_the_crystal": [0.205, -0.115, -0.169], "in_the_film's_middle": [0.206, -0.117, -0.181]}, "about_that_shift": "The film's is the crystal's, plus the mean change in each middle cation's offset from the centre of the 8 anions that are its nearest in the unstrained crystal.", "that_shift_in_the_middle_along_the_crystal's_as_percent_of_it": 103}, "levels_eV": {"the_top's_vacuum_over_the_bottom's": {"r²SCAN+rVV10": -0.39, "r²SCAN": -0.39, "PBEsol": -0.33, "LDA": -0.31}, "about_the_edges": "Against the vacuum beside each face. The film's own edges are its last filled and first empty levels, wherever in the film they lie. The crystal's edges are those of the bulk, placed by the mean potential at the middle layers' cations, so they leave out surface states and confinement.", "the_film's_own_edges": {"r²SCAN+rVV10": {"top": {"ionisation_energy": 6.75, "electron_affinity": 2.73}, "bottom": {"ionisation_energy": 7.14, "electron_affinity": 3.13}, "gap": 4.02}, "one-shot HSE06": {"top": {"ionisation_energy": 7.51, "electron_affinity": 2.26}, "bottom": {"ionisation_energy": 7.9, "electron_affinity": 2.65}, "gap": 5.25}}, "the_crystal's_edges": {"r²SCAN+rVV10": {"top": {"ionisation_energy": 7.06, "electron_affinity": 2.68}, "bottom": {"ionisation_energy": 7.46, "electron_affinity": 3.07}, "gap": 4.39}, "one-shot HSE06": {"top": {"ionisation_energy": 7.81, "electron_affinity": 2.2}, "bottom": {"ionisation_energy": 8.2, "electron_affinity": 2.59}, "gap": 5.6}}, "change_in_the_crystal's_ionisation_energy_from_the_bare_film_as_the_faces'_mean": {"r²SCAN+rVV10": -0.15, "one-shot HSE06": -0.15, "methods_agree_on_the_sign": "yes"}}, "r²SCAN+rVV10_structure": {"about": "Coordinations are Hoppe's effective ones, with their weighted bond lengths. An anion's charge is Bader's, with its hydrogens'. A face's anions are those down to 1.2 Å under its outer layer of cations.", "space_group_within_0.05_A": "P1", "its_cut_leaves_two_like_faces": false, "the_crystal": {"coordination": 6.8, "bond_A": 2.148, "bader_charge_e": 2.68, "anions": ["4 O on 3 cations at 2.12 Å, -1.33 e", "4 O on 4 cations at 2.19 Å, -1.35 e"]}, "layers_of_cations_from_the_top": {"coordination": [5.8, 6.7, 6.8, 6.8, 6.8, 6.8, 6.8, 6.8, 6.7, 5.9], "bond_A": [2.12, 2.146, 2.147, 2.148, 2.148, 2.148, 2.148, 2.149, 2.148, 2.139], "bader_charge_e": [2.67, 2.68, 2.68, 2.68, 2.68, 2.68, 2.68, 2.68, 2.68, 2.67]}, "spacings_between_them_A": [2.954, 2.971, 2.965, 2.965, 2.964, 2.964, 2.963, 2.958, 2.971], "their_changes_from_the_crystal's_percent": [-0.4, 0.2, 0.0, 0.0, -0.1, -0.1, -0.1, -0.3, 0.2], "each_face's_anions_and_any_foreign_ones_inside": {"top": ["1 F on 2 cations at 2.19 Å, -0.79 e", "1 O on 2 cations at 2.00 Å, -1.27 e", "4 O on 3 cations at 2.16 Å, -1.33 e", "2 O on 4 cations at 2.19 Å, -1.34 e"], "bottom": ["1 F on 2 cations at 2.27 Å, -0.77 e", "1 O on 2 cations at 2.01 Å, -1.25 e", "4 O on 3 cations at 2.18 Å, -1.33 e", "2 O on 4 cations at 2.20 Å, -1.35 e"]}, "cell_A": [[7.175, 0.0, 0.0], [3.572, 6.378, 0.0], [0.0, 0.0, 43.2]], "fractional_positions": {"F": "0.9548 0.8441 0.8385; 0.4497 0.7202 0.1615", "O": "0.4397 0.5395 0.8306; 0.0058 0.4462 0.8260; 0.4962 0.9154 0.8255; 0.8455 0.2160 0.8148; 0.3678 0.2642 0.7968; 0.8300 0.7685 0.7886; 0.2116 0.8498 0.7884; 0.6329 0.5330 0.7697; 0.0987 0.2267 0.7627; 0.6840 0.1274 0.7597; 0.1741 0.5734 0.7576; 0.5019 0.9183 0.7447; 0.0284 0.9417 0.7283; 0.4929 0.4453 0.7209; 0.8798 0.5299 0.7191; 0.2855 0.2165 0.7006; 0.7514 0.9202 0.6944; 0.3460 0.8093 0.6915; 0.8336 0.2588 0.6886; 0.1611 0.6020 0.6764; 0.6898 0.6246 0.6597; 0.1516 0.1251 0.6517; 0.5335 0.2185 0.6504; 0.9432 0.8989 0.6322; 0.4102 0.6059 0.6259; 0.0073 0.4915 0.6228; 0.4939 0.9424 0.6199; 0.8207 0.2859 0.6077; 0.3495 0.3090 0.5909; 0.8119 0.8082 0.5831; 0.1926 0.9019 0.5818; 0.6022 0.5826 0.5637; 0.0700 0.2895 0.5572; 0.6674 0.1747 0.5542; 0.1536 0.6261 0.5512; 0.4803 0.9694 0.5392; 0.0094 0.9927 0.5223; 0.4718 0.4916 0.5145; 0.8518 0.5857 0.5132; 0.2620 0.2660 0.4950; 0.7295 0.9733 0.4886; 0.3274 0.8582 0.4855; 0.8134 0.3097 0.4825; 0.1401 0.6531 0.4706; 0.6693 0.6763 0.4537; 0.1317 0.1750 0.4459; 0.5114 0.2695 0.4445; 0.9215 0.9495 0.4264; 0.3893 0.6571 0.4200; 0.9875 0.5416 0.4169; 0.4731 0.9934 0.4139; 0.8000 0.3366 0.4021; 0.3291 0.3602 0.3850; 0.7918 0.8583 0.3773; 0.1703 0.9535 0.3759; 0.5814 0.6329 0.3579; 0.0484 0.3420 0.3513; 0.6479 0.2248 0.3484; 0.1327 0.6768 0.3453; 0.4589 0.0212 0.3340; 0.9889 0.0441 0.3165; 0.4522 0.5404 0.3089; 0.8252 0.6393 0.3070; 0.2413 0.3156 0.2889; 0.7044 0.0289 0.2833; 0.3122 0.9082 0.2803; 0.7933 0.3608 0.2764; 0.1156 0.7052 0.2676; 0.6496 0.7273 0.2463; 0.1092 0.2252 0.2398; 0.4874 0.3236 0.2377; 0.8844 0.0014 0.2225; 0.3368 0.7353 0.2183; 0.9776 0.5886 0.2110; 0.4453 0.0484 0.2080; 0.7633 0.4057 0.1929; 0.3120 0.4016 0.1758; 0.0803 0.0478 0.1724; 0.7729 0.9001 0.1720", "Zr": "0.6776 0.5813 0.8140; 0.6840 0.0552 0.8085; 0.1727 0.5962 0.8083; 0.1715 0.1256 0.8079; 0.3617 0.2576 0.7440; 0.3475 0.7476 0.7432; 0.8430 0.7938 0.7403; 0.8300 0.2863 0.7377; 0.0227 0.9375 0.6758; 0.0117 0.4266 0.6732; 0.5005 0.4813 0.6717; 0.4905 0.9686 0.6692; 0.6823 0.6215 0.6072; 0.6711 0.1107 0.6049; 0.1615 0.1638 0.6029; 0.1501 0.6529 0.6005; 0.3426 0.3050 0.5386; 0.3309 0.7941 0.5361; 0.8212 0.8475 0.5343; 0.8098 0.3364 0.5319; 0.0024 0.9886 0.4699; 0.9908 0.4776 0.4676; 0.4811 0.5311 0.4657; 0.4696 0.0200 0.4633; 0.6623 0.6720 0.4013; 0.6507 0.1612 0.3990; 0.1409 0.2149 0.3970; 0.1295 0.7034 0.3947; 0.3227 0.3550 0.3327; 0.3110 0.8445 0.3304; 0.8013 0.8976 0.3286; 0.7893 0.3867 0.3259; 0.9839 0.0362 0.2644; 0.9696 0.5310 0.2616; 0.4583 0.5821 0.2602; 0.4505 0.0713 0.2577; 0.6416 0.7315 0.1955; 0.1225 0.2697 0.1930; 0.6312 0.2052 0.1928; 0.1159 0.7714 0.1874"}}, "notes_on_the_results": {"doubts": ["The bare film that its change counts from is only metastable, 0.02 J/m² over one that has left the phase, in r²SCAN+rVV10."]}, "run_times": ["a crystal's r²SCAN+rVV10 relaxation in VASP, with steps from PET-MAD, 2 runs (12 atoms): 274 to 1,361 s each on 16 vCPUs (AMD EPYC).", "a search of the faces with the learned potential PET-MAD, 5 runs (120 to 121 atoms): 348 to 553 s each on 16 vCPUs (AMD EPYC, Intel Xeon).", "a film's r²SCAN+rVV10 relaxation in VASP, with steps from PET-MAD, 16 runs (120 to 121 atoms): 882 to 10,842 s each on 32 vCPUs (AMD EPYC, Intel Xeon).", "relaxations with the learned potential PET-MAD, 3 runs (120 to 121 atoms): 54 to 183 s each on 8 vCPUs (AMD EPYC).", "a film's single points in VASP, in r²SCAN+rVV10, r²SCAN, PBEsol and the LDA, with Bader's charges by critic2, 2 runs (120 to 121 atoms): 2,418 to 4,131 s each on 32 vCPUs (AMD EPYC).", "a film's one-shot HSE06 single point in VASP, after one in r²SCAN+rVV10, 2 runs (120 to 121 atoms): 6,246 to 6,355 s each on 32 vCPUs (AMD EPYC).", "a crystal's single points in VASP, in r²SCAN+rVV10, r²SCAN, PBEsol and the LDA, with Bader's charges by critic2 (12 atoms): 209 s on 8 vCPUs (Intel Xeon).", "a crystal's one-shot HSE06 single point in VASP, after one in r²SCAN+rVV10, 3 runs (12 atoms): 171 to 297 s each on 8 vCPUs (AMD EPYC).", "a crystal's single points in VASP, in r²SCAN+rVV10, r²SCAN, PBEsol and the LDA, with Bader's charges by critic2, 2 runs (12 atoms): 179 to 240 s each on 16 vCPUs (AMD EPYC).", "a molecule's r²SCAN+rVV10 relaxation in VASP, and its single points in the other functionals, 2 runs (2 to 3 atoms): 457 to 496 s each on 16 vCPUs (AMD EPYC)."]}